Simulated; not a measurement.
{"material": "Ge/Si₀.₂₁₈₇₅Ge₀.₇₈₁₂₅ on Si₀.₃₁₂₅Ge₀.₆₈₇₅(001)", "family": "junctions of silicon, germanium and tin", "design": {"substrate": "Si0.3125Ge0.6875", "face": "001", "first": "Ge", "second": "Si0.21875Ge0.78125"}, "junction": "Ge/Si₀.₂₁₈₇₅Ge₀.₇₈₁₂₅ on Si₀.₃₁₂₅Ge₀.₆₈₇₅(001)", "substrate": "Si0.3125Ge0.6875", "face": "001", "method": "VASP. Each layer is strained to the substrate's lattice and relaxed in r²SCAN+rVV10. Its band edges are HSE06's, plus the shift that spin–orbit coupling gives the valence edge in r²SCAN. A superlattice of the two, relaxed in r²SCAN, lines them up. An alloy's conduction edge is the centre of its lowest unfolded valley. Its valence edge comes from the centre of its cell's three top levels, split again by the standard three-band formula, with its parents' calculated splitting under this strain and the cell's own strength of spin–orbit coupling.", "check_against_measurements": {"summary": "Against 19 measured junctions on (001), the barrier for holes missed by 0.10 eV on average, which passed narrowly. Most were measured by only one laboratory each, 17 have pure silicon as one side, and only three differ in tin, by up to 10%. The four barriers for electrons all join silicon to alloys with at most 35% germanium, so those in germanium-rich or tin alloys are unchecked, as are junctions of germanium with its tin alloys, the (110) face and the gaps.", "properties": {"barrier for holes": {"bar": "met", "least_change_taken_as_resolved": "0.2 eV"}, "barrier for electrons": {"bar": "missed, with only four measured junctions against the six needed, though those were 0.05 eV off on average", "least_change_taken_as_resolved": "0.2 eV"}}}, "limits": "The atoms are at rest and the interfaces abrupt. Each layer is taken as coherent and uniform, whether or not it could be grown so. This method's gaps are mostly too small, by up to about 0.3 eV in cubic III–V compounds, 0.5 in cubic II–VI ones and 0.9 in ZnO, so it can close a narrow gap that is really open. Against the centre of the top levels in cells of 256 atoms, in r²SCAN without spin–orbit coupling, an alloy's valence edge was mostly within 0.04 eV, but up to 0.12 too low in alloys of very unlike anions, whose highest, partly localised level lay up to 0.18 above it. The small cell also mixes the valleys, so the conduction edge can lie 0.3 eV above the cell's lowest level, and is then uncertain by about 0.1.", "definition": "A barrier is the step in energy that a carrier meets in passing from the first layer into the second, as the mean of the superlattice's two interfaces. For electrons it is the second layer's conduction edge less the first's, and for holes the first layer's valence edge less the second's.", "barriers_eV": {"HSE06": {"electrons": -0.006, "holes": 0.21}, "HSE06 with spin–orbit coupling": {"electrons": -0.006, "holes": 0.226}}, "alignment_as_calculated": "of type II, with electrons in the second layer and holes in the first, whose edges lie 0.69 eV apart, though its smaller barrier is near enough to zero for the method's error to change the type", "first_layer": {"material": "Ge", "cell": "four atoms", "unstrained_a_by_Vegards_law_A": 5.65, "mean_strain_in_plane_percent": -1.2, "strain_along_growth_axis_percent": 0.93, "mean_tensile_stress_in_plane_GPa": -1.9, "mean_bond_lengths_A": {"Ge–Ge": 2.435}, "band_gap_eV": {"HSE06": 0.796, "HSE06 with spin–orbit coupling": 0.699}, "HSE06_valleys_above_conduction_edge_eV": {"L": [-0.0, -0.0, -0.0, 0.0], "Δ": [0.1, 0.1, 0.31], "Γ": [0.19], "X": [0.31, 0.31, 0.5]}, "r2SCAN_splitting_of_top_two_valence_bands_eV": 0.093, "structure_before_relaxing": {"cell_A": [[3.947, 0.0, 0.0], [0.0, 3.947, 0.0], [0.0, 0.0, 5.715]], "symbols": ["Ge", "Ge", "Ge", "Ge"], "positions_A": [[0.0, 0.0, 0.714], [1.974, 0.0, 2.143], [1.974, 1.974, 3.572], [0.0, 1.974, 5.0]]}, "structure_after_relaxing": {"cell_A": [[3.947, 0.0, 0.0], [0.0, 3.947, 0.0], [0.0, 0.0, 5.703]], "symbols": ["Ge", "Ge", "Ge", "Ge"], "positions_A": [[-0.0, -0.0, 0.713], [1.974, 0.0, 2.139], [1.974, 1.974, 3.564], [0.0, 1.974, 4.99]]}}, "second_layer": {"material": "Si0.21875Ge0.78125", "cell": "one special quasirandom structure of 32 atoms", "unstrained_a_by_Vegards_law_A": 5.602, "mean_strain_in_plane_percent": -0.36, "strain_along_growth_axis_percent": 0.12, "mean_tensile_stress_in_plane_GPa": -0.4, "mean_bond_lengths_A": {"Ge–Ge": 2.439, "Si–Ge": 2.398, "Si–Si": 2.367}, "band_gap_eV": {"HSE06": 1.001, "HSE06 with spin–orbit coupling": 0.92}, "HSE06_valleys_above_conduction_edge_eV": {"Δ": [0.0, 0.0, 0.03], "L": [0.09, 0.08, 0.08, 0.06], "X": [0.12, 0.12, 0.11], "Γ": [0.63]}, "splitting_of_top_two_valence_bands_from_its_parents_under_this_strain_eV": 0.033, "small_cells_own_highest_level_above_the_valence_edge_eV": -0.0, "structure_before_relaxing": {"cell_A": [[7.894, 0.0, 0.0], [0.0, 7.894, 0.0], [0.0, 0.0, 11.242]], "symbols": ["Ge", "Si", "Ge", "Si", "Ge", "Si", "Ge", "Si", "Ge", "Ge", "Si", "Ge", "Ge", "Ge", "Ge", "Ge", "Si", "Si", "Ge", "Ge", "Ge", "Ge", "Ge", "Ge", "Ge", "Ge", "Ge", "Ge", "Ge", "Ge", "Ge", "Ge"], "positions_A": [[0.0, 0.0, 0.703], [1.974, 0.0, 2.108], [1.974, 1.974, 3.513], [0.0, 1.974, 4.918], [0.0, 0.0, 6.323], [1.974, 0.0, 7.729], [1.974, 1.974, 9.134], [0.0, 1.974, 10.539], [0.0, 3.947, 0.703], [1.974, 3.947, 2.108], [1.974, 5.921, 3.513], [0.0, 5.921, 4.918], [0.0, 3.947, 6.323], [1.974, 3.947, 7.729], [1.974, 5.921, 9.134], [0.0, 5.921, 10.539], [3.947, 0.0, 0.703], [5.921, 0.0, 2.108], [5.921, 1.974, 3.513], [3.947, 1.974, 4.918], [3.947, 0.0, 6.323], [5.921, 0.0, 7.729], [5.921, 1.974, 9.134], [3.947, 1.974, 10.539], [3.947, 3.947, 0.703], [5.921, 3.947, 2.108], [5.921, 5.921, 3.513], [3.947, 5.921, 4.918], [3.947, 3.947, 6.323], [5.921, 3.947, 7.729], [5.921, 5.921, 9.134], [3.947, 5.921, 10.539]]}, "structure_after_relaxing": {"cell_A": [[7.894, 0.0, 0.0], [0.0, 7.894, 0.0], [0.0, 0.0, 11.217]], "symbols": ["Ge", "Si", "Ge", "Si", "Ge", "Si", "Ge", "Si", "Ge", "Ge", "Si", "Ge", "Ge", "Ge", "Ge", "Ge", "Si", "Si", "Ge", "Ge", "Ge", "Ge", "Ge", "Ge", "Ge", "Ge", "Ge", "Ge", "Ge", "Ge", "Ge", "Ge"], "positions_A": [[0.004, 0.023, 0.73], [1.991, -0.017, 2.104], [1.95, 1.942, 3.5], [0.005, 1.957, 4.895], [0.032, 0.024, 6.303], [1.966, 0.008, 7.712], [1.95, 1.938, 9.126], [0.009, 1.959, 10.529], [0.01, 3.923, 0.677], [1.965, 3.967, 2.127], [1.972, 5.953, 3.473], [0.03, 5.938, 4.872], [0.004, 3.924, 6.267], [1.968, 3.938, 7.717], [1.973, 5.954, 9.097], [0.005, 5.934, 10.522], [3.943, 0.001, 0.756], [5.903, 0.007, 2.082], [5.944, 1.935, 3.506], [3.943, 1.962, 4.901], [3.917, 0.001, 6.333], [5.93, 0.006, 7.707], [5.944, 1.966, 9.151], [3.938, 1.935, 10.551], [3.938, 3.946, 0.708], [5.93, 3.937, 2.102], [5.921, 5.955, 3.475], [3.917, 5.934, 4.879], [3.943, 3.948, 6.298], [5.925, 3.943, 7.712], [5.921, 5.929, 9.12], [3.942, 5.959, 10.545]]}}, "superlattice_before_relaxing": {"cell_A": [[7.894, 0.0, 0.0], [0.0, 7.894, 0.0], [0.0, 0.0, 33.934]], "symbols": ["Ge", "Ge", "Ge", "Ge", "Ge", "Ge", "Ge", "Ge", "Ge", "Ge", "Ge", "Ge", "Ge", "Ge", "Ge", "Ge", "Ge", "Ge", "Ge", "Ge", "Ge", "Ge", "Ge", "Ge", "Ge", "Ge", "Ge", "Ge", "Ge", "Ge", "Ge", "Ge", "Ge", "Ge", "Ge", "Ge", "Ge", "Ge", "Ge", "Ge", "Ge", "Ge", "Ge", "Ge", "Ge", "Ge", "Ge", "Ge", "Ge", "Si", "Ge", "Si", "Ge", "Si", "Ge", "Si", "Ge", "Ge", "Si", "Ge", "Ge", "Ge", "Ge", "Ge", "Si", "Si", "Ge", "Ge", "Ge", "Ge", "Ge", "Ge", "Ge", "Ge", "Ge", "Ge", "Ge", "Ge", "Ge", "Ge", "Ge", "Si", "Ge", "Si", "Ge", "Ge", "Si", "Ge", "Si", "Si", "Ge", "Ge", "Ge", "Ge", "Ge", "Ge"], "positions_A": [[0.0, 0.0, 0.713], [1.974, 0.0, 2.139], [1.974, 1.974, 3.564], [0.0, 1.974, 4.99], [0.0, 0.0, 6.416], [1.974, 0.0, 7.841], [1.974, 1.974, 9.267], [0.0, 1.974, 10.693], [0.0, 0.0, 12.118], [1.974, 0.0, 13.544], [1.974, 1.974, 14.97], [0.0, 1.974, 16.395], [0.0, 3.947, 0.713], [1.974, 3.947, 2.139], [1.974, 5.921, 3.564], [0.0, 5.921, 4.99], [0.0, 3.947, 6.416], [1.974, 3.947, 7.841], [1.974, 5.921, 9.267], [0.0, 5.921, 10.693], [0.0, 3.947, 12.118], [1.974, 3.947, 13.544], [1.974, 5.921, 14.97], [0.0, 5.921, 16.395], [3.947, 0.0, 0.713], [5.921, 0.0, 2.139], [5.921, 1.974, 3.564], [3.947, 1.974, 4.99], [3.947, 0.0, 6.416], [5.921, 0.0, 7.841], [5.921, 1.974, 9.267], [3.947, 1.974, 10.693], [3.947, 0.0, 12.118], [5.921, 0.0, 13.544], [5.921, 1.974, 14.97], [3.947, 1.974, 16.395], [3.947, 3.947, 0.713], [5.921, 3.947, 2.139], [5.921, 5.921, 3.564], [3.947, 5.921, 4.99], [3.947, 3.947, 6.416], [5.921, 3.947, 7.841], [5.921, 5.921, 9.267], [3.947, 5.921, 10.693], [3.947, 3.947, 12.118], [5.921, 3.947, 13.544], [5.921, 5.921, 14.97], [3.947, 5.921, 16.395], [0.004, 0.023, 17.838], [1.991, 7.877, 19.212], [1.95, 1.942, 20.608], [0.005, 1.957, 22.003], [0.032, 0.024, 23.411], [1.966, 0.008, 24.821], [1.95, 1.938, 26.235], [0.009, 1.959, 27.637], [0.01, 3.923, 17.786], [1.965, 3.967, 19.236], [1.972, 5.953, 20.581], [0.03, 5.938, 21.981], [0.004, 3.924, 23.375], [1.968, 3.938, 24.825], [1.973, 5.954, 26.205], [0.005, 5.934, 27.631], [3.943, 0.001, 17.864], [5.903, 0.007, 19.19], [5.944, 1.935, 20.614], [3.943, 1.962, 22.01], [3.917, 0.001, 23.441], [5.93, 0.006, 24.815], [5.944, 1.966, 26.259], [3.938, 1.935, 27.66], [3.938, 3.946, 17.816], [5.93, 3.937, 19.211], [5.921, 5.955, 20.584], [3.917, 5.934, 21.987], [3.943, 3.948, 23.406], [5.925, 3.943, 24.82], [5.921, 5.929, 26.228], [3.942, 5.959, 27.654], [0.004, 0.023, 29.056], [1.991, 7.877, 30.429], [1.95, 1.942, 31.825], [0.005, 1.957, 33.22], [0.01, 3.923, 29.003], [1.965, 3.967, 30.453], [1.972, 5.953, 31.799], [0.03, 5.938, 33.198], [3.943, 0.001, 29.082], [5.903, 0.007, 30.407], [5.944, 1.935, 31.831], [3.943, 1.962, 33.227], [3.938, 3.946, 29.033], [5.93, 3.937, 30.428], [5.921, 5.955, 31.801], [3.917, 5.934, 33.204]]}, "superlattice_after_relaxing": {"cell_A": [[7.894, 0.0, 0.0], [0.0, 7.894, 0.0], [0.0, 0.0, 33.934]], "symbols": ["Ge", "Ge", "Ge", "Ge", "Ge", "Ge", "Ge", "Ge", "Ge", "Ge", "Ge", "Ge", "Ge", "Ge", "Ge", "Ge", "Ge", "Ge", "Ge", "Ge", "Ge", "Ge", "Ge", "Ge", "Ge", "Ge", "Ge", "Ge", "Ge", "Ge", "Ge", "Ge", "Ge", "Ge", "Ge", "Ge", "Ge", "Ge", "Ge", "Ge", "Ge", "Ge", "Ge", "Ge", "Ge", "Ge", "Ge", "Ge", "Ge", "Si", "Ge", "Si", "Ge", "Si", "Ge", "Si", "Ge", "Ge", "Si", "Ge", "Ge", "Ge", "Ge", "Ge", "Si", "Si", "Ge", "Ge", "Ge", "Ge", "Ge", "Ge", "Ge", "Ge", "Ge", "Ge", "Ge", "Ge", "Ge", "Ge", "Ge", "Si", "Ge", "Si", "Ge", "Ge", "Si", "Ge", "Si", "Si", "Ge", "Ge", "Ge", "Ge", "Ge", "Ge"], "positions_A": [[0.004, 0.024, 0.702], [1.968, 0.004, 2.142], [1.973, 1.979, 3.562], [-0.003, 1.976, 4.985], [-0.001, 0.002, 6.412], [1.974, 0.0, 7.839], [1.973, 1.976, 9.266], [0.0, 1.978, 10.698], [-0.001, 0.0, 12.118], [1.976, -0.002, 13.538], [1.981, 1.96, 14.974], [0.007, 1.96, 16.395], [0.004, 3.925, 0.667], [1.965, 3.944, 2.123], [1.965, 5.917, 3.555], [-0.0, 5.919, 4.99], [-0.001, 3.946, 6.415], [1.974, 3.947, 7.838], [1.973, 5.919, 9.268], [-0.0, 5.916, 10.699], [-0.001, 3.947, 12.139], [1.982, 3.947, 13.562], [1.983, 5.932, 14.978], [-0.001, 5.932, 16.384], [3.943, -0.008, 0.724], [5.926, -0.003, 2.132], [5.921, 1.979, 3.549], [3.95, 1.977, 4.983], [3.948, -0.001, 6.408], [5.921, -0.0, 7.84], [5.921, 1.976, 9.267], [3.947, 1.976, 10.692], [3.948, 0.001, 12.113], [5.918, 0.002, 13.541], [5.914, 1.96, 14.986], [3.941, 1.934, 16.424], [3.942, 3.957, 0.703], [5.929, 3.952, 2.113], [5.929, 5.917, 3.554], [3.947, 5.918, 4.976], [3.948, 3.949, 6.411], [5.92, 3.948, 7.839], [5.922, 5.919, 9.268], [3.948, 5.918, 10.694], [3.948, 3.946, 12.124], [5.912, 3.944, 13.565], [5.911, 5.933, 14.976], [3.948, 5.958, 16.425], [0.005, -0.007, 17.841], [1.995, 7.872, 19.206], [1.949, 1.942, 20.598], [0.006, 1.956, 21.998], [0.033, 0.024, 23.409], [1.965, 0.009, 24.821], [1.949, 1.936, 26.236], [0.01, 1.959, 27.64], [0.004, 3.952, 17.792], [1.97, 3.972, 19.227], [1.979, 5.952, 20.58], [0.031, 5.939, 21.975], [0.005, 3.924, 23.371], [1.968, 3.936, 24.825], [1.973, 5.955, 26.206], [0.005, 5.935, 27.633], [3.943, 0.0, 17.85], [5.899, 0.002, 19.184], [5.945, 1.932, 20.608], [3.941, 1.96, 22.004], [3.916, 0.003, 23.443], [5.931, 0.007, 24.815], [5.944, 1.966, 26.262], [3.936, 1.935, 27.663], [3.944, 3.944, 17.804], [5.925, 3.941, 19.213], [5.914, 5.957, 20.587], [3.915, 5.935, 21.993], [3.942, 3.944, 23.405], [5.926, 3.941, 24.819], [5.921, 5.93, 26.229], [3.941, 5.96, 27.657], [0.004, 0.025, 29.06], [1.991, 7.879, 30.436], [1.951, 1.94, 31.84], [-0.0, 1.958, 33.23], [0.013, 3.923, 29.005], [1.964, 3.966, 30.462], [1.971, 5.955, 31.805], [0.027, 5.939, 33.205], [3.943, 0.001, 29.087], [5.903, 0.008, 30.413], [5.943, 1.941, 31.835], [3.947, 1.965, 33.242], [3.935, 3.946, 29.038], [5.931, 3.937, 30.425], [5.923, 5.951, 31.8], [3.92, 5.931, 33.203]]}, "run_times": ["r²SCAN+rVV10 relaxation of a strained layer in VASP, 2 runs (4 to 32 atoms): 143 to 1,726 s each on 16 vCPUs (Intel Xeon).", "r²SCAN and HSE06 levels of a strained layer in VASP, 2 runs (4 to 32 atoms): 145 to 4,499 s each on 16 vCPUs (AMD EPYC, Intel Xeon).", "r²SCAN levels of a strained layer, without and with spin–orbit coupling, in VASP, 2 runs (4 to 32 atoms): 60 to 688 s each on 16 vCPUs (AMD EPYC, Intel Xeon).", "r²SCAN relaxation of the superlattice in VASP (96 atoms): 1,605 s on 60 vCPUs (AMD EPYC)."]}